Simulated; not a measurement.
{"formula": "Y4Co4Ga", "space_group": "C2/m", "property": "electric field gradients and quadrupole couplings", "method": {"name": "r²SCAN", "program": "dft", "known_error": "In our tests on 74 crystals, none a known magnet or with a U, 83 quadrupole couplings lay typically 10% from the measured ones, but small ones can be far off, and in four salts with nearly degenerate d orbitals Fe's Mössbauer splittings were mostly 1.6 to 3 times too large."}, "notes": ["The gradients are for atoms at rest. Vzz is the tensor's principal value of largest size. A coupling is the size of eQVzz/h, for the isotope's tabulated quadrupole moment Q (Stone, IAEA, INDC(NDS)-0833, 2021). A site's number counts its element's sites in the structure's order.", "The gradients are those of the magnetic state, whose order, uneven filling of the orbitals or slight distortion can give a site a gradient or an asymmetry that the structure's symmetry forbids. Where it makes a site's atoms differ, the largest is given. An NQR line leaves out the hyperfine field of that order, which would split it.", "The remaining notes are on the crystal's structure and ground state.", "r²SCAN puts the magnetic metals Cr, Fe and Co too low in energy beside many of their compounds, so one that has been made can seem unstable, most of all where that element is among its competing phases.", "r²SCAN can give a metal moments that are too large, or that the real one lacks, and can choose the wrong order."], "caution": "Some of these results are doubtful; see the notes after them.", "structure": {"cell": {"a": 10.228, "b": 4.234, "c": 8.598, "beta": 108.3}, "sites": [["Y", "4i", 0.112, 0, 0.3807], ["Y", "4i", 0.2319, 0, 0.8366], ["Co", "4i", 0.4211, 0, 0.3746], ["Co", "4i", 0.4689, 0, 0.131], ["Ga", "2a", 0, 0, 0]], "relaxed_in": "r²SCAN", "starting_structure": "a calculated one from the Materials Project"}, "values": {"sites": {"Y1": {"Vzz_1e21_V_per_m2": -2.58, "asymmetry": 0.24}, "Y2": {"Vzz_1e21_V_per_m2": 8.12, "asymmetry": 0.67}, "Co1": {"Vzz_1e21_V_per_m2": -2.87, "asymmetry": 0.27, "isotope": "59Co", "quadrupole_coupling_size_MHz": 29.1, "highest_NQR_line_MHz": 6.19}, "Co2": {"Vzz_1e21_V_per_m2": -2.9, "asymmetry": 0.72, "isotope": "59Co", "quadrupole_coupling_size_MHz": 29.4, "highest_NQR_line_MHz": 5.96}, "Ga": {"Vzz_1e21_V_per_m2": 7.54, "asymmetry": 0.87, "Vzz_axis": "at 90° to its shortest bond (to Co)", "isotope": "69Ga", "quadrupole_coupling_size_MHz": 31.2, "highest_NQR_line_MHz": 17.4}}}, "ground_state": {"method": "r²SCAN", "program": "dft", "energy_above_hull_meV_per_atom": 56, "magnetic_order": "ferromagnetic", "kind_of_order_is_decided_in_this_method": false}, "notes_on_the_results": {"notes": ["By Löwdin's projections, Ga's p orbital along the axis of Vzz holds 0.91 electrons, and the two across it 0.94 each on average. These counts move charge from anions to cations, so they compare only between sites with like neighbours, and to about 0.03 electron. In our tests an imbalance of under 0.2 electron followed the gradient poorly.", "At Y1, Y2, Co1 and Co2, a coarser mesh of k-points may change the gradient by up to a quarter, or by 0.04 × 10²¹ V/m² where it is small.", "Where the asymmetry is near 1, Vzz's sign and axis say little.", "The remaining notes are on the crystal's structure and ground state.", "The magnetic order is undecided, since the lowest states are too close to rank with confidence."]}, "run_times": {"this_property": ["r²SCAN single point with electric field gradients, 2 runs (9 atoms, spin-polarised): 91 s (1,200 k-points) and 3.6 min (2,400 k-points) on 16 vCPUs.", "r²SCAN single point (9 atoms, 576 k-points, spin-polarised): 62 s on 16 vCPUs (AMD EPYC).", "Together these used 99 vCPU-minutes."]}}